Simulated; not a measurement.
{"formula": "ZrGeO4", "space_group": "I4_1/a", "property": "relaxed structure and ground state", "method": {"name": "PBEsol", "program": "dft", "in_general": "The crystal is relaxed with density functional theory in a plane-wave PAW code, using PBEsol, a GGA functional, with spin. DFT starts from a learned potential's guess (PET-MAD or PET-OMat) where that lies near the starting structure, and from the starting structure too where the guess goes far. A few collinear magnetic orders are tried wherever a moment survives, and the relaxation keeps the starting symmetry unless such an order lowers it. All this is at 0 K, for perfectly ordered crystals, without zero-point energy, spin–orbit coupling, a Hubbard U or long-range dispersion forces."}, "values": {"volume_Å3_per_atom": 10.4, "density_g_per_cm3": 6.06, "formation_energy_eV_per_atom": -2.644, "band_gap_eV": 3.92, "least_direct_gap_eV": 4.02, "magnetic_order": "none"}, "structure": {"origin_choice": 2, "cell": {"a": 4.867, "c": 10.537}, "sites": [["Zr", "4a", 0, 0.25, 0.125], ["Ge", "4b", 0, 0.25, 0.625], ["O", "16f", 0.1743, 0.0171, 0.2922]], "relaxed_in": "PBEsol", "starting_structure": "a measured one from the Crystallography Open Database", "before_relaxation": {"space_group": "I4_1/a", "origin_choice": 2, "cell": {"a": 4.866, "c": 10.55}, "sites": [["Zr", "4a", 0, 0.25, 0.125], ["Ge", "4b", 0, 0.25, 0.625], ["O", "16f", 0.1726, 0.0164, 0.2928]]}}, "measured": ["Measured at an unlisted temperature: a = 4.866 Å and c = 10.550 Å (Ennaciri et al., Materials Research Bulletin 19, 793, 1984; COD 1542115). The relaxed volume is 0.1% smaller. In the measured cell, the relaxed fractional coordinates put every atom within 0.02 Å of its measured place."], "notes_on_the_results": {"notes": ["Relaxed ZrGeO₄: space group I4_1/a, 12 atoms in the primitive cell, 10.40 Å³ per atom, 6.06 g/cm³", "Neighbours: Zr has 8 O (4 at 2.14 and 4 at 2.26 Å) [ZrO₈ triangular dodecahedron]. Ge has 4 O at 1.78 Å [GeO₄ tetrahedron, angles 104 to 121°]. O has 1 Ge at 1.78 Å and 2 Zr at 2.14 and 2.26 Å. The shortest Zr–Ge distance is 3.44 Å, Zr–Zr 3.59 Å and Ge–Ge 3.59 Å.", "Formation energy: −2.644 eV per atom, from hcp Zr (space group P6_3/mmc), Ge (space group Fd-3m) and O₂ molecules.", "Magnetism: no moments survive from a start with parallel spins.", "Band gap (PBEsol): 3.92 eV, indirect, from Γ to a point near k = (0.58, 0.13, 0.01). The least direct gap is 4.02 eV, at a point near k = (0.58, 0.1, 0.06). Here k is in the reciprocal axes of the conventional cell."]}, "run_times": {"this_calculation": ["PBEsol single point, 2 runs (12 atoms): 10 s (75 k-points, spin-polarised) and 14 s (288 k-points) on 4 vCPUs (Intel Xeon).", "PBEsol relaxation (12 atoms, 75 k-points, 5 steps): 11 s on 4 vCPUs (Intel Xeon).", "PBEsol single point with band energies, 3 runs (12 atoms, 75 k-points): from 9 s (bands at 19 k-points) to 27 s (bands at 81 k-points) on 4 vCPUs (Intel Xeon), summing to 45 s.", "Together these used 5.3 vCPU-minutes."]}}